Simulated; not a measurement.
{"formula": "Hf2Zr3N4", "space_group": "P-3m1", "property": "plasma frequency and Fermi velocity", "method": {"name": "r²SCAN", "program": "The DFT code and BoltzTraP2 26.3.1", "known_error": "In our tests on 28 metals, its plasma frequencies missed the measured ones by 13% in the median and were mostly too high, most of all in the magnets Fe and FeSn, at 1.7 and 2.6 times the measured."}, "notes": ["BoltzTraP2 interpolated the bands from 1286 irreducible k-points. The sums over the Fermi surface are at 300 K, without spin–orbit coupling. The plasma frequency is Drude's, unscreened. All electrons are taken to have one mean free path λ, which isn't calculated. Correlations that make electrons heavier are left out."], "structure": {"cell": {"a": 3.23, "c": 13.188}, "sites": [["Hf", "2d", "1/3", "2/3", 0.2012], ["Zr", "1a", 0, 0, 0], ["Zr", "2d", "1/3", "2/3", 0.5996], ["N", "2c", 0, 0, 0.2951], ["N", "2d", "1/3", "2/3", 0.8956]], "relaxed_in": "r²SCAN", "starting_structure": "a calculated one from the Alexandria database"}, "values": {"plasma_frequency_eV": 3.88, "rms_fermi_velocity_1e5_m_per_s": 4.02, "resistivity_times_mean_free_path_1e-16_ohm_m2": 15.0, "lowest_plasma_frequency_eV": 3.56, "highest_plasma_frequency_eV": 4.04, "resistivity_times_mean_free_path_along_best_axis_1e-16_ohm_m2": 14.4, "resistivity_times_mean_free_path_along_worst_axis_1e-16_ohm_m2": 16.3}, "ground_state": {"method": "r²SCAN", "program": "dft", "energy_above_hull_meV_per_atom": 39, "magnetic_order": "none"}, "notes_on_the_results": {"notes": ["The plasma frequency is 4.04 eV in the ab plane and 3.56 along c, with a root mean square of 3.88.", "The resistivity times λ is 14.4 × 10⁻¹⁶ Ω m² in the ab plane and 16.3 along c, with a harmonic mean of 15.0."]}, "run_times": {"this_property": ["r²SCAN single point with band energies (9 atoms, 432 k-points, bands at 88 k-points): 16 s on 4 vCPUs (AMD EPYC).", "r²SCAN single point with band energies, 6 runs (9 atoms, 432 k-points): from 8 s (bands at 198 k-points) to 21 s (bands at 1,286 k-points) on 16 vCPUs (AMD EPYC), summing to 72 s.", "BoltzTraP2, band interpolation and Boltzmann transport, 4 runs (9 atoms, 5 bands): from 5 s (88 irreducible k-points) to 13 s (1,286 irreducible k-points) on 4 vCPUs (AMD EPYC), summing to 31 s.", "Together these used 22 vCPU-minutes."]}}